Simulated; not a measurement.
{"formula": "CoPt4", "space_group": "I4/mmm", "property": "Bader charges", "method": {"name": "r²SCAN, with Bader's analysis of the density", "program": "our DFT code", "known_error": "In our tests on over 100 crystals, our DFT code's and VASP's mean charges of an element differed by 0.01 e in the median, and by about 0.3 e at most, in perchlorates, where our DFT code's match a calculation with all the electrons."}, "notes": ["Sites are numbered by element in the order of the structure's list, and are given only where an element's atoms differ by 0.05 e or more.", "A Bader charge is not an oxidation state: in a salt it's usually smaller, and in an alloy it also counts how the atoms share the space.", "Our own script averages the atoms' charges, and gives any maximum of the density on a bond between two like atoms of a non-metal or metalloid to those atoms.", "Electrons between the atoms, as in an electride, count as an atom's unless the density has a maximum there.", "The values leave out spin–orbit coupling.", "The remaining notes are on the crystal's structure and ground state.", "r²SCAN puts the magnetic metals Cr, Fe and Co too low in energy beside many of their compounds, so one that has been made can seem unstable, most of all where that element is among its competing phases.", "r²SCAN can give a metal moments that are too large, or that the real one lacks, and can choose the wrong order."], "values": {"mean_charges_e": {"Co": 0.64, "Pt": -0.16}, "charges_of_unlike_sites_e": {"Pt1": -0.03, "Pt2": -0.29}, "mean_basin_volumes_Å3": {"Co": 9.7, "Pt": 15.7}}, "structure": {"cell": {"a": 2.726, "c": 19.554}, "sites": [["Co", "2a", 0, 0, 0], ["Pt", "4e", 0, 0, 0.1976], ["Pt", "4e", 0, 0, 0.4086]], "relaxed_in": "r²SCAN", "starting_structure": "a calculated one from the Alexandria database"}, "ground_state": {"method": "r²SCAN", "program": "our DFT code", "energy_above_hull_meV_per_atom": 31, "magnetic_order": "ferromagnetic"}, "run_times": {"this_property": ["Our DFT code, r²SCAN single point with Bader charges (5 atoms, 1,600 k-points, spin-polarised): 54 s on 4 vCPUs (AMD EPYC)."]}}